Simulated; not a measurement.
{"formula": "PtSi3P2", "space_group": "P1", "property": "quasiparticle band gap", "method": {"name": "G₀W₀ from r²SCAN with the DFT code's correction for the incomplete basis, without phonons or spin–orbit coupling, but for the values that name the coupling", "program": "The DFT code, with the basis correction from", "known_error": "In our tests on 13 compounds of Ru, Pd, Os, Ir or Pt, G₀W₀ from r²SCAN with the basis correction and the self-energy's diagonal alone missed 8 measured band gaps by 0.1 eV on average (by 13% in the median) and by 0.3 at worst, and was too wide in 5 and too narrow in 3. It lay from 0.12 eV below to 0.54 eV above the 5 measured optical gaps, which excitons can lower, and differed from them by 10% in the median. Spin–orbit coupling was included in those tests."}, "notes": ["For the gap with spin–orbit coupling, each band edge is moved as the coupling moves it in r²SCAN.", "Coordinates of k are in the reciprocal axes of the conventional cell."], "structure": {"cell": {"a": 4.868, "b": 5.502, "c": 8.104, "alpha": 91.51, "beta": 93.48, "gamma": 108.03}, "sites": [["Pt", "1a", 0, 0, 0], ["Pt", "1a", 0.1471, 0.283, 0.442], ["Si", "1a", 0.2045, 0.7375, 0.8379], ["Si", "1a", 0.3245, 0.0389, 0.2457], ["Si", "1a", 0.5012, 0.3092, 0.6743], ["Si", "1a", 0.7083, 0.6155, 0.1107], ["Si", "1a", 0.8134, 0.2471, 0.1961], ["Si", "1a", 0.8156, 0.8932, 0.5152], ["P", "1a", 0.339, 0.403, 0.9203], ["P", "1a", 0.4431, 0.682, 0.3273], ["P", "1a", 0.6423, 0.9778, 0.7593], ["P", "1a", 0.9427, 0.5554, 0.6046]], "relaxed_in": "r²SCAN", "starting_structure": "a calculated one from the Materials Project"}, "values": {"band_gap_eV": 1.0, "gap_type": "indirect", "valence_top_at": "near k = (−0.61, 0.35, 0.23)", "conduction_bottom_at": "Γ", "least_direct_gap_eV": 1.63, "least_direct_gap_at": "near k = (0.38, 0.17, 0.36)", "numerical_error_eV": 0.25, "quasiparticle_weight_at_valence_top": 0.78, "quasiparticle_weight_at_conduction_bottom": 0.78, "gap_between_the_same_states_in_r²SCAN_eV": 0.71, "gap_between_the_same_states_with_bare_exchange_eV": 5.1, "band_gap_with_spin_orbit_eV": 0.97, "valence_top_with_spin_orbit_at": "near k = (0.39, 0.35, 0.23)", "least_direct_gap_with_spin_orbit_eV": 1.58}, "ground_state": {"method": "r²SCAN", "program": "dft", "energy_above_hull_meV_per_atom": 0, "band_gap_eV": 0.71, "band_gap_with_spin_orbit_eV": 0.69, "magnetic_order": "none"}, "notes_on_the_results": {"notes": ["On 64 k-points, with the screening and the empty bands cut off at 100 eV, G₀W₀'s gap is an unconverged 1.15 eV between the final edge states. Extrapolating the mesh, from 32 and 64 points, changes that by +0.01 eV. The DFT code's own correction for the incomplete basis, taken from two further runs on that finer mesh, one without it and one with it and with the program's own choice of bands and screening cutoff, changes it by −0.17 eV. An edge lies between the mesh's points, where the correction is interpolated. The numerical error is about ±0.25 eV, mostly from the basis. The basis's share of that error isn't measured for this crystal, but is taken as 40% of the correction, and at least 0.25 eV.", "The compact d levels of Pt converge very slowly with the basis in GW, so where they form a band edge, the gap rests on the DFT code's correction for that basis, and may be off by a few tenths of an eV. Its accuracy isn't established for Pt, where the error may be larger.", "As is usual, this G₀W₀ takes only the self-energy's diagonal, and linearises the quasiparticle equation. The weights Z are from the runs without the basis correction.", "The DFT code gives the quasiparticle levels and their correction for the basis, and our own scripts extrapolate them in k-points and interpolate them onto a denser mesh of k-points."]}, "run_times": {"this_property": ["G₀W₀@r²SCAN quasiparticle energies with their ground state, 2 runs (12 atoms, 507 bands, 100 eV screening cutoff): 27 s (32 k-points) and 1.7 min (64 k-points) on 16 vCPUs (AMD EPYC).", "r²SCAN single point with band energies (12 atoms, 120 k-points, bands at 36 k-points): 10 s on 16 vCPUs (AMD EPYC).", "r²SCAN single point with band energies (12 atoms, 120 k-points, bands at 3 k-points): 16 s on 4 vCPUs (AMD EPYC).", "G₀W₀@r²SCAN quasiparticle energies without the basis correction, with their ground state (12 atoms, 64 k-points, 507 bands, 100 eV screening cutoff): 17 min on 4 vCPUs (Intel Xeon).", "G₀W₀@r²SCAN quasiparticle energies with the basis correction, with their ground state (12 atoms, 64 k-points, 299 bands, 100 eV screening cutoff): 13 min on 4 vCPUs (Intel Xeon).", "r²SCAN+SOC single point with band energies (12 atoms, 80 k-points, with a search for the band edges over many further k-points): 19 s on 16 vCPUs (AMD EPYC).", "Together these used 2.8 vCPU-hours."]}}